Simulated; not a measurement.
{"formula": "CsYTe3O8", "space_group": "R-3", "property": "the band gap in LAK, TASK, mTASK or HLE17, semilocal stand-ins for a hybrid", "method": {"name": "a meta-GGA made for gaps, starting from the crystal as relaxed in r²SCAN", "program": "VASP 6.6.1", "settings": {"functional": "HLE17"}, "run_in": "HLE17", "in_general": "Each meta-GGA is self-consistent on the ground state's structure and magnetic order, without spin–orbit coupling. Against measured gaps, our mean signed errors for s–p semiconductors and for insulators over 4.5 eV were: TASK +0.1 and −0.5 eV, mTASK +0.4 and +0.5, LAK −0.2 and −2.4, HLE17 −0.3 and −1.7, and r²SCAN −0.6 and −2.5. All were low for oxides with empty d shells, and TASK averaged −0.7 in oxides and fluorides. VASP gives the levels, and our own scripts find the band edges. Any check in GPAW calls Libxc through a wrapper of our own for LAK and HLE17, and makes some of its PAW files afresh.", "caveats": ["HLE17's authors scaled its exchange and correlation empirically, partly to match semiconductors' measured band gaps, and this crystal may have been among those used."]}, "structure": {"cell": {"a": 7.341, "c": 29.149}, "sites": [["Cs", "6c", 0, 0, 0.1422], ["Y", "3a", 0, 0, 0], ["Y", "3b", 0, 0, 0.5], ["Te", "18f", 0.0011, 0.4972, 0.9402], ["O", "6c", 0, 0, 0.261], ["O", "6c", 0, 0, 0.383], ["O", "18f", 0.0062, 0.2486, 0.9515], ["O", "18f", 0.0413, 0.5244, 0.1227]], "relaxed_in": "r²SCAN", "starting_structure": "a measured one from the Crystallography Open Database"}, "values": {"band_gap_in_HLE17_in_eV": 4.08, "excess_of_the_least_direct_gap_over_the_band_gap_in_HLE17_in_eV": 0.04}, "notes_on_the_results": {"notes": ["Band gap in HLE17, by VASP, on the structure that r²SCAN gave: 4.08 eV, indirect, from a point near k = (0, 0.38, 0.58) to a point near k = (0.58, −0.21, 0.56). The least direct gap is 4.11 eV, at a point near k = (0.43, −0.1, 0.17). Here k is in the reciprocal axes of the conventional cell.", "Band gap in r²SCAN itself, by our DFT code in the ground state: 3.85 eV, indirect, from a point near k = (0, 0.39, 0.55) to a point near k = (0.65, −0.29, 0.49)."]}, "run_times": {"this_calculation": ["VASP, HLE17 ground state and band-edge search (26 atoms, 25 k-points): 29 min on 16 vCPUs (Intel Xeon)."]}}